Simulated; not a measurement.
{"title": "Selective deposition: a molecule's loss from a full layer of hexyne [3-hexyne] on bare cubic TaN(100), distorted, by H₂ [hydrogen]", "notation": "A star marks what is bound to the surface. Where an atom or a bond is called the face's, it may be the layer's.", "scope": "Only a few sorts of loss were searched, and “the by-product” is whatever leaves the layer. The co-reactant has to react within the layer. Any that splits elsewhere on the metal and diffuses in is left out. No other isomer of what leaves was searched.", "series": [{"series": "Selective deposition: a molecule's loss from a layer of hexyne [3-hexyne] on each surface, by H₂ [hydrogen]", "what_changes": "the surface"}, {"series": "Selective deposition: a molecule's loss from a layer of each inhibitor on bare cubic TaN(100), distorted, by H₂ [hydrogen]", "what_changes": "the inhibitor"}, {"series": "Selective deposition: a molecule's loss from a layer of hexyne [3-hexyne] on bare cubic TaN(100), distorted, by each co-reactant", "what_changes": "the co-reactant"}], "method": {"slab": "The slab was cut from the bulk crystal, with 3 atomic layers. The lowest is held at the bulk's places. The best arrangements from annealing with the learned potential PET-MAD-S were at most 0.01 eV lower in DFT. It carries a layer of C₆H₉ from hexyne, held by C–Ta bonds (hexyne → C₆H₉* + ½ H₂), with 5 in the cell, or 3.2 per nm². Learned potentials proposed that packing, and it's full by our own criterion. For each sort of loss up to three molecules were tried, from the half that the potential finds better held (or the nearest pairs, for a disulfide), and the easiest is given. A weaker one may go sooner, and the last ones later. For this record DFT relaxed all but the 32 held atoms of the slab's 171 (Ta₄₈C₃₀H₄₅N₄₈), in a periodic cell of 12.41 by 12.41 Å at 90° (1.54 nm²) that is 25 Å high.", "dft": "Plane-wave PAW DFT, with a cutoff of 510 eV (around which the plane waves fade out), a 3×3 mesh of k-points centred on Γ, Gaussian smearing of 0.2 eV and a dipole correction. Each gas is one molecule in a box, at the same cutoff. Structures were converged on r²SCAN+rVV10's own forces, to 0.03 eV/Å unless a doubt says otherwise, by our optimiser, in which a learned potential only chooses the next point. Each energy is then a single point with a search for lower electronic states, magnetic ones included. The values in optB88-vdW, rev-vdW-DF2 and RPBE are such single points on r²SCAN+rVV10's structures, and not those methods' own minima or saddles. RPBE has no dispersion term, so can put a state that dispersion binds, as it does a large adsorbed molecule, far too high.", "search_for_poses": "The bound state is the lowest unreacted one that the searches for reactions met, so only places near the reacting sites were tried.", "search_for_reactions": "The sorts of reaction were chosen by rule, from the molecule's groups and the face's sites. Each was searched with the potential PET-MAD (PET-MAD-S 1.6, learned from r²SCAN without spin), with D3(BJ) added, from many docked starts at a few sites of each kind, by climbing from half-made bonds and by driving them. It would flatten this face, so its forces on the face's atoms were shifted to vanish at DFT's structure. DFT followed the likeliest paths of the likeliest sorts, going by their tops and by how firmly their products are held. A product is its own path's, and a lower one may lie at another site. A saddle has a negative curvature in DFT, and was followed down on both sides. No barrier was searched for between the gas, the bound state and a path's own start. A lower path, or another reaction altogether, may exist.", "warnings": "The optimiser's points go through the program's interface for dynamics, which can warn of a trajectory's energy whenever the search jumps to an unrelated structure. A real change of electronic state at a given structure shows against its single point, and is then listed as a doubt.", "states": "All of these are r²SCAN+rVV10's, unless a key names another method. An atom's number is its place in the cell, and a bonded neighbour is any atom within about 1.3 times the sum of the covalent radii, which at a saddle can be a mere contact. Energies count from the surface before the step, with any arriving gas far away. An imaginary wavenumber is from DFT's curvature along a direction that the optimiser's model gave, so its size is a lower limit. Atoms' moments are Hirshfeld's. Where a molecule has no bound empty level, its LUMO is a state of its box. A d band's centre is taken from 10 eV below the Fermi level to 5 eV above. The dipole is the whole cell's, and is positive where its positive end is on top. Lists of vibrations hold the other atoms still, and so can give a smaller imaginary one. Positions are those of the molecule and the atoms that hold it, with the vacuum along +z."}, "known_errors": ["This method's transition states missed our check against measurements: r²SCAN+rVV10 put 18 of 19, mostly of small molecules on silicon and metals, lower against the gas than experiments do, and was off by 0.38 eV on average (76% of their mean size, or 3.7 decades in a rate at 250 °C), and rev-vdW-DF2 by 0.30 eV (59%). A second check judged r²SCAN+rVV10's mean errors by pass marks that we fixed beforehand. Its measurements are mostly of small molecules, and its desorptions mostly of weakly bound ones, near 200 K. The 55 free-energy barriers to desorption from metals were 22% off, mostly too high, which passes, but is no better than guessing one value for all (rev-vdW-DF2 was 30% off, mostly too low, and misses). Without Au and Ag r²SCAN+rVV10's error is 32%, which would miss. The 31 on bare oxides and graphite were 18% off, which passes (rev-vdW-DF2 was 29% off, and misses). The 20 prefactors of desorption were 1.5 decades off, mostly too high, which only just passes, but is no better than guessing one value for all. The 16 free-energy barriers to a first reaction on metals were 26% off, mostly too low, which misses (rev-vdW-DF2 was 26% off, mostly too low, and misses). The 14 free-energy barriers to a layer's decomposition on metals were 51% off, mostly too high, which misses, and is no better than guessing one value for all (rev-vdW-DF2 was 50% off, and misses). The worst was four times too high, in a perfect layer that left its fragments no free site, and 3 more layers gave no value. The 10 chances that a precursor reacts at a collision were 4.2 decades off, too high in 8, which misses, and is no better than guessing one value for all (rev-vdW-DF2 was 4.0 decades off, too high in 8, and misses). About half of those references are our estimates from the dose that saturates a face, whereas the calculation is for its best site. The 12 chances that H₂ or CH₄ reacts at a collision with a metal were 1.6 decades off, too high in 12, which passes (rev-vdW-DF2 was 1.0 decades off, too high in 10, and passes). The 43 full layers' densities were 27% off, which misses. On metals the outcome was right for 42 of 43 molecules that react on heating, and 18 of 27 that leave whole, which misses. Another 5 of its slowest cases hadn't ended. No rate was checked for a precursor of Mo, Ru or Hf, on a native oxide, or for any precursor on a layer.", "Outside the rates, energies are electronic ones, extrapolated to no smearing, with no zero-point, thermal or entropy terms and no spin–orbit coupling. They hold for this slab and coverage, and the slab's size wasn't varied for this case.", "The layer is one small, perfect patch, and its neighbours' rearranging adds noise to every energy. A molecule beside a gap, a step or an earlier loss may go much sooner. One that has made further bonds to the face or to its neighbours, which this layer leaves out, may go much later.", "These are calculated steps on ideal slabs, and no forecast of whether or where a film grows, even where the methods agree. A rule that we built on such steps called 22 of 50 published cases of selective deposition rightly (44%), where always saying “no selectivity” gets 25.", "The TaN(100) slab isn't in its lowest form. The values here count from the slab as it was prepared, unless they say otherwise. We didn't test whether a state has taken a lower form.", "Our TaN(100) has only three planes, which may be too few. "], "doubts": ["Real cubic TaN has vacancies. This perfect, thin slab distorts, which lifts one top N in four and lowers the energy by about 0.17 eV for each top Ta. That pattern is this cell's, not a measured one, and an adsorbate can change it.", "Some of these results are doubtful; see the notes after them."], "binding": {"value": {"quantity": "adsorption energy, which is negative where it binds. With its sign turned it's the barrier to desorption, if none lies in the way of adsorption"}, "held_by": "2 bonds between its H and the face's Ta", "shortest_distances_Å": {"its H to the face's Ta": 2.11}, "its_most_stretched_bond": "H–H, by 5%", "states": {"the surface alone": {"bonded_neighbours_Å": {"Ta66": "N50 2.10, N82 2.16, N81 2.17, N94 2.19, N93 2.24"}, "bader_charges_e": {"Ta66": 1.93}, "moments_muB": {"cell": 0.6, "Ta66": 0.07}, "work_function_eV": 3.27, "d_band_centres_from_the_fermi_level_eV": {"Ta66": -0.24}, "dipole_e_Å": 0.21}, "the free molecule": {"bonded_neighbours_Å": {"H172": "H173 0.74", "H173": "H172 0.74"}, "bader_charges_e": {"H172": 0.0, "H173": 0.0}, "homo_lumo_gap_eV": {"r²SCAN+rVV10": 10.91}}, "the bound molecule": {"bonded_neighbours_Å": {"Ta66": "H173 2.11, H172 2.12, N50 2.17, N81 2.19, N82 2.19, N94 2.21, N93 2.24", "H172": "H173 0.78, Ta66 2.12", "H173": "H172 0.78, Ta66 2.11"}, "bader_charges_e": {"Ta66": 1.89, "H172": -0.01, "H173": -0.01, "sum over the atoms from the gas": -0.02}, "moments_muB": {"cell": -1.15, "Ta66": -0.01, "H172": 0.0, "H173": 0.0}, "work_function_eV": 3.22, "dipole_e_Å": 0.22}}, "vibrations": {"method": "r²SCAN+rVV10, harmonic, with imaginary wavenumbers written as negative", "moving_atoms": "H2", "zero_point_energy_less_the_reactants_eV": 0.15, "wavenumbers_per_cm": [3811, 1174, 709, 446, 417, 350]}, "positions_Å": "N50 17.05 7.54 8.02; Ta66 17.11 7.81 10.17; N81 18.60 6.21 10.37; N82 18.68 9.34 10.37; N93 15.60 6.17 10.38; N94 15.49 9.30 10.36; H172 17.17 8.24 12.24; H173 17.10 7.47 12.25"}, "notes_on_the_binding": ["In optB88-vdW the atoms' moments differ much from r²SCAN+rVV10's in the surface alone and the bound molecule.", "In rev-vdW-DF2 the atoms' moments differ much from r²SCAN+rVV10's in the surface alone and the bound molecule.", "In RPBE the atoms' moments differ much from r²SCAN+rVV10's in the surface alone and the bound molecule."], "reactions": [{"sort": "the group's replacement by the co-reactant", "equation": "C₆H₉* + H₂ → hexyne + H*", "reacting_bonds": {"where_the_path's_search_began": "at a Ta atom bonded to five N, for the first molecule that was tried", "bonds_to_form": ["H173–C127"], "bonds_to_break": ["H172–H173"], "pairs_that_the_search_drew_together": ["H172–Ta70"], "bonds_free_to_break_or_stay": ["C127–Ta69", "C129–Ta65", "C130–Ta65"]}, "outcome": "One saddle was found on the path.", "doubts": ["Some of these results are doubtful; see the notes after them."], "values": [{"quantity": "barrier, from the bound molecule to the highest saddle"}, {"quantity": "energy of the highest saddle, from the reactants apart", "eV": {"optB88-vdW": 0.27, "rev-vdW-DF2": 0.24, "RPBE": 0.21}}, {"quantity": "reaction energy with all the products on the surface, from the reactants apart", "eV": {"r²SCAN+rVV10": -0.78, "optB88-vdW": -0.69, "rev-vdW-DF2": -0.65, "RPBE": -0.76}, "agreement": "The slab's 3 methods with dispersion agree on the sign, and span 0.13 eV, or 17% of r²SCAN+rVV10's value. RPBE, without dispersion, has the same sign as r²SCAN+rVV10."}, {"quantity": "reaction energy with the by-product in the gas, from the reactants apart", "eV": {"r²SCAN+rVV10": 1.34, "optB88-vdW": 1.29, "rev-vdW-DF2": 1.09, "RPBE": -1.19}, "agreement": "The slab's 3 methods with dispersion agree on the sign, and span 0.25 eV, or 19% of r²SCAN+rVV10's value. RPBE, without dispersion, has the opposite sign to r²SCAN+rVV10."}, {"quantity": "desorption energy of the by-product, which includes the surface's relaxation afterwards, with no barrier searched for"}], "notes": ["In optB88-vdW the atoms' moments differ much from r²SCAN+rVV10's in the surface before the step, the saddle, the path's end, the adsorbed complex and the surface after the step.", "In rev-vdW-DF2 the atoms' moments differ much from r²SCAN+rVV10's in the surface before the step, the saddle, the path's end, the adsorbed complex and the surface after the step.", "In RPBE the atoms' moments differ much from r²SCAN+rVV10's in the surface before the step and the adsorbed complex."], "states": [{"state": "the path's start", "is": "a minimum", "energy_eV": -0.24, "lengths_Å": {"H173–C127": 2.99, "H172–H173": 0.78, "H172–Ta70": 2.07, "C127–Ta69": 2.23, "C129–Ta65": 2.02, "C130–Ta65": 2.1}, "other_bonds_since_the_reactants": "Ta70–H173 formed"}, {"state": "the saddle", "is": "a saddle", "lengths_Å": {"H173–C127": 1.54, "H172–H173": 0.98, "H172–Ta70": 1.9, "C127–Ta69": 2.36, "C129–Ta65": 2.03, "C130–Ta65": 2.1}, "angles_deg": {"H172–H173–C127": 148, "Ta69–C127–H173": 69}, "imaginary_wavenumber_per_cm": 945, "bonded_neighbours_Å": {"Ta65": "C129 2.03, C130 2.10, N93 2.12, N81 2.21, N96 2.25, N84 2.28, N49 2.74", "Ta69": "N81 2.18, N85 2.23, N53 2.28, N84 2.29, N88 2.29, C127 2.36", "Ta70": "H172 1.90, H173 2.18, N85 2.19, N86 2.22, N54 2.23, N81 2.24, N82 2.30", "C127": "H134 1.09, H133 1.11, C128 1.53, Ta69 2.36", "C129": "C130 1.33, C128 1.48, Ta65 2.03", "C130": "C129 1.33, C131 1.49, Ta65 2.10", "H172": "H173 0.98, Ta70 1.90", "H173": "H172 0.98, Ta70 2.18"}, "bader_charges_e": {"Ta65": 2.27, "Ta69": 1.93, "Ta70": 1.87, "C127": -0.39, "C129": -0.45, "C130": -0.39, "H172": -0.36, "H173": 0.21}, "moments_muB": {"cell": 0.11, "Ta65": 0.0, "Ta69": 0.0, "Ta70": 0.0, "C127": 0.0, "C129": 0.0, "C130": 0.0, "H172": 0.0, "H173": 0.0}, "work_function_eV": 3.3, "dipole_e_Å": 0.18}, {"state": "the path's end", "is": "a minimum", "energy_eV": -0.78, "lengths_Å": {"H173–C127": 1.1, "H172–H173": 2.08, "H172–Ta70": 1.79, "C127–Ta69": 2.85, "C129–Ta65": 2.04, "C130–Ta65": 2.09}, "bonded_neighbours_Å": {"Ta65": "C129 2.04, C130 2.09, N93 2.12, N81 2.20, N96 2.26, N84 2.28, N49 2.75", "Ta69": "N53 2.16, N81 2.19, N85 2.23, N88 2.26, N84 2.27", "Ta70": "H172 1.79, N86 2.19, N85 2.20, N82 2.23, N81 2.24, N54 2.28", "C127": "H134 1.09, H133 1.10, H173 1.10, C128 1.52", "C129": "C130 1.33, C128 1.48, Ta65 2.04", "C130": "C129 1.33, C131 1.50, Ta65 2.09", "H172": "Ta70 1.79", "H173": "C127 1.10"}, "bader_charges_e": {"Ta65": 2.29, "Ta69": 1.86, "Ta70": 2.01, "C127": -0.04, "C129": -0.44, "C130": -0.4, "H172": -0.48, "H173": -0.01}, "moments_muB": {"cell": 0.11, "Ta65": 0.0, "Ta69": -0.01, "Ta70": 0.0, "C127": 0.0, "C129": 0.0, "C130": 0.0, "H172": 0.0, "H173": 0.0}, "work_function_eV": 3.27, "dipole_e_Å": 0.21}, {"state": "the surface after the step", "is": "a minimum", "lengths_Å": {"H172–Ta70": 1.78}, "bonded_neighbours_Å": {"Ta65": "N49 2.07, N93 2.10, N81 2.15, N84 2.21, N96 2.23", "Ta69": "N53 2.12, N81 2.19, N85 2.22, N84 2.23, N88 2.24", "Ta70": "H172 1.78, N85 2.16, N81 2.18, N86 2.23, N82 2.26, N54 2.33", "H172": "Ta70 1.78"}, "bader_charges_e": {"Ta65": 2.02, "Ta69": 1.81, "Ta70": 2.04, "H172": -0.47}, "moments_muB": {"cell": 0.44, "Ta65": 0.07, "Ta69": -0.01, "Ta70": 0.0, "H172": 0.0}, "work_function_eV": 3.43, "dipole_e_Å": 0.11}, {"state": "the leaving gas", "is": "a molecule of C₆H₁₀", "lengths_Å": {"H173–C127": 1.09}, "bonded_neighbours_Å": {"C127": "H133 1.09, H173 1.09, H134 1.09, C128 1.53", "C129": "C130 1.21, C128 1.45", "C130": "C129 1.21, C131 1.45", "H173": "C127 1.09"}, "bader_charges_e": {"C127": 0.06, "C129": -0.21, "H173": -0.01}, "homo_lumo_gap_eV": {"r²SCAN+rVV10": 5.88}}], "vibrations_at_its_top": {"method": "r²SCAN+rVV10, harmonic, with imaginary wavenumbers written as negative", "moving_atoms": "C6H11", "zero_point_energy_less_the_reactants_eV": 0.1, "wavenumbers_per_cm": [3105, 3093, 3068, 3038, 3021, 3005, 2973, 2945, 2909, 1688, 1685, 1515, 1494, 1484, 1454, 1436, 1422, 1385, 1337, 1306, 1263, 1246, 1194, 1162, 1146, 1100, 1079, 1061, 1050, 1010, 959, 886, 835, 790, 704, 681, 604, 530, 471, 420, 360, 314, 283, 254, 216, 197, 145, 136, 113, 107, -942]}, "positions_Å": {"the saddle": "N49 4.64 4.81 8.18; N53 7.77 4.49 8.06; N54 7.75 7.91 8.04; Ta65 4.61 4.70 10.91; Ta69 7.78 4.79 10.32; Ta70 7.82 7.66 10.26; N81 6.12 6.21 10.34; N82 6.22 9.32 10.32; N84 6.17 3.15 10.30; N85 9.47 6.25 10.46; N86 9.28 9.33 10.40; N88 9.28 3.06 10.37; N93 3.20 6.19 10.40; N96 3.13 3.11 10.30; C127 7.84 4.98 12.67; C128 6.60 5.22 13.54; C129 5.36 4.93 12.78; C130 4.06 4.70 12.94; C131 3.23 4.60 14.18; C132 3.52 5.69 15.20; H133 7.96 3.88 12.54; H134 8.75 5.29 13.17; H135 6.57 6.28 13.84; H136 6.63 4.65 14.48; H137 2.16 4.56 13.96; H138 3.48 3.63 14.62; H139 3.26 6.68 14.81; H140 4.58 5.70 15.48; H141 2.94 5.53 16.11; H172 7.69 7.34 12.13; H173 7.79 6.37 12.02", "the surface after the step": "N49 4.64 4.85 8.12; N53 7.73 4.49 8.07; N54 7.80 7.90 8.04; Ta65 4.69 4.72 10.18; Ta69 7.79 4.76 10.17; Ta70 7.74 7.71 10.37; N81 6.19 6.19 10.61; N82 6.20 9.36 10.34; N84 6.25 3.15 10.27; N85 9.36 6.29 10.49; N86 9.27 9.34 10.35; N88 9.28 3.10 10.36; N93 3.22 6.18 10.56; N96 3.15 3.10 10.32; H172 7.64 7.74 12.14"}, "notes_on_the_results": {"doubts": ["The single point of the surface before the step has a force of 0.25 eV/Å, where the run that made its structure had 0.02. That run had no spin, and the single point has moments.", "The program warned of the electronic state or energy of the surface before the step (changed order).", "The single point of the path's start, whose energy is the one used, lies 0.05 eV below the run that made its structure, so the two are probably in different electronic states.", "The single point of the saddle has a force of 0.30 eV/Å, where the run that made its structure had 0.03. That run had no spin, and the single point has moments.", "The single point of the path's end, whose energy is the one used, lies 0.05 eV below the run that made its structure, so the two are probably in different electronic states.", "The single point of the adsorbed complex has a force of 0.27 eV/Å, where the run that made its structure had 0.03. That run had no spin, and the single point has moments.", "The single point of the surface after the step, whose energy is the one used, lies 0.06 eV below the run that made its structure, so the two are probably in different electronic states."]}}], "rates": {"about": "Rates are by transition-state theory, from each named method's energies on r²SCAN+rVV10's structures, with a value for each temperature. The spread is the range of the methods' logarithms. rev-vdW-DF2 and optB88-vdW are close kin, so their agreement shows little. Gases are ideal, with their translation, rigid rotation, symmetry number and spin. Calculated vibrations are r²SCAN+rVV10's harmonic ones, of the whole molecule and of the surface's light atoms that it engages. A small imaginary one counts as real, and any under 50 cm⁻¹ is raised to that. Every site is taken to cover 0.2 nm², to match the calculated one, to ignore its neighbours and to trap each molecule that strikes it while it's empty. Desorption follows from that by detailed balance. “At once” marks a constant over kT/h, about 10¹³ s⁻¹, where this theory fails and no spread is given. A reaction's rate is how fast an unreacted site is converted for good, if that were its only reaction. A layer's group that leaves as a molecule counts as lost only once it's in the gas. The rate includes the wait for a molecule, so it can't exceed the collisions, and methods that all reach that limit may still differ on the barrier. Tunnelling, other conformers and a weakly bound molecule's free gliding are left out, so the spread isn't the whole error. These are single steps on an ideal face, and not rates of growth.", "celsius": [150, 250, 350, 450], "gas_pressure_Pa": 10, "log10_collisions_with_a_site_per_second": [5.3, 5.2, 5.2, 5.1], "the_whole_molecule": {"vibrations": "calculated", "entropy_of_adsorption_J_per_mol_K_at_250_C_and_1_bar": -118, "desorption": {"log10_rate_constant_per_second": {"r²SCAN+rVV10": [12.7, "at once", "at once", "at once"], "rev-vdW-DF2": ["at once", "at once", "at once", "at once"], "optB88-vdW": ["at once", "at once", "at once", "at once"]}}, "log10_share_of_sites_taken_if_it_did_not_react": {"r²SCAN+rVV10": [-7.4, -8.0, -8.3, -8.5], "rev-vdW-DF2": [-8.6, -8.9, -9.1, -9.2], "optB88-vdW": [-8.7, -9.0, -9.2, -9.3], "spread": [1.3, 1.0, 0.9, 0.8]}}, "reactions": [{"equation": "C₆H₉* + H₂ → hexyne + H*", "vibrations": "calculated", "over_its_transition_state_from_the_bound_molecule": {"log10_prefactor_per_second_at_250_C": 12.2, "arrhenius_activation_energy_eV_at_250_C": {"r²SCAN+rVV10": 0.42, "rev-vdW-DF2": 0.39, "optB88-vdW": 0.41}, "log10_rate_constant_per_second": {"rev-vdW-DF2": [7.5, 8.4, 9.0, 9.5], "optB88-vdW": [8.2, 9.3]}}, "desorption_of_its_by_product": {"log10_prefactor_per_second_at_250_C": 20.0, "arrhenius_activation_energy_eV_at_250_C": {"r²SCAN+rVV10": 2.05, "rev-vdW-DF2": 1.66, "optB88-vdW": 1.9}, "log10_rate_constant_per_second": {"r²SCAN+rVV10": [3.4, 5.6], "rev-vdW-DF2": [0.1, 3.9, 6.5, 8.3], "optB88-vdW": [-2.8, 1.6, 6.6]}}, "log10_chance_that_a_colliding_molecule_reacts_before_it_leaves": {"r²SCAN+rVV10": [-12.6, -9.3, -7.1], "rev-vdW-DF2": [-9.6, -6.9], "optB88-vdW": [-12.0, -5.4]}, "log10_rate_per_site_per_second": {"r²SCAN+rVV10": [-7.4, -4.1, -1.9, -0.4], "rev-vdW-DF2": [-4.4, -1.7], "optB88-vdW": [-3.6, -1.5]}}]}, "notes_on_the_results": {"doubts": ["The layer is crowded, in that its weakest molecule gains 0.7 eV less than a lone one in r²SCAN+rVV10. Any one molecule's loss can relieve that, so a fast loss may only thin the layer.", "The single point of the surface alone has a force of 0.25 eV/Å, where the run that made its structure had 0.02. That run had no spin, and the single point has moments.", "The program warned of the electronic state or energy of the surface alone (changed order).", "The single point of the bound molecule has a force of 0.27 eV/Å, where the run that made its structure had 0.03. That run had no spin, and the single point has moments."]}, "run_times": ["r²SCAN+rVV10 relaxation, with the learned potential PET-MAD choosing the steps, 6 runs (157 to 173 atoms): 1,277 to 5,409 s each on 16 vCPUs (AMD EPYC, Intel Xeon).", "r²SCAN+rVV10 single point, with a search for lower electronic states, 9 runs (157 to 173 atoms): 3,458 to 7,622 s each on 32 vCPUs (AMD EPYC, Intel Xeon).", "r²SCAN+rVV10 relaxation of a molecule in the DFT code, with the learned potential PET-MAD choosing the steps, 2 runs (2 to 16 atoms): 15 to 33 s each on 8 vCPUs (AMD EPYC, Intel Xeon).", "r²SCAN+rVV10 single point of a molecule in the DFT code, with a search for lower electronic states, 2 runs (2 to 16 atoms): 15 to 43 s each on 8 vCPUs (AMD EPYC, Intel Xeon).", "search for the step's paths with the learned potential PET-MAD and D3(BJ) (173 atoms): 4,512 s on 32 vCPUs (Intel Xeon).", "r²SCAN+rVV10 search for saddles and their ends in the DFT code, with the learned potential PET-MAD choosing the steps (173 atoms): 16,942 s on 16 vCPUs (Intel Xeon).", "anneals by molecular dynamics, and relaxations with a learned potential, and not DFT (157 atoms): 70 s on one shared H100.", "rev-vdW-DF2 single point of a molecule in the DFT code, with a search for lower electronic states, 2 runs (2 to 16 atoms): 9 to 35 s each on 8 vCPUs (AMD EPYC, Intel Xeon).", "optB88-vdW single point of a molecule in the DFT code, with a search for lower electronic states, 2 runs (2 to 16 atoms): 10 to 35 s each on 8 vCPUs (AMD EPYC, Intel Xeon).", "RPBE single point of a molecule in the DFT code, with a search for lower electronic states, 2 runs (2 to 16 atoms): 5 to 21 s each on 8 vCPUs (AMD EPYC, Intel Xeon).", "rev-vdW-DF2 single point, with a search for lower electronic states (171 atoms): 900 s on 32 vCPUs (Intel Xeon).", "optB88-vdW single point, with a search for lower electronic states (171 atoms): 599 s on 32 vCPUs (AMD EPYC).", "RPBE single point, with a search for lower electronic states (171 atoms): 1,569 s on 32 vCPUs (AMD EPYC).", "rev-vdW-DF2 single points on 4 structures in the DFT code, with a search for lower electronic states (173 atoms): 2,167 s on 32 vCPUs (AMD EPYC).", "optB88-vdW single points on 4 structures in the DFT code, with a search for lower electronic states (173 atoms): 2,788 s on 32 vCPUs (Intel Xeon).", "RPBE single points on 4 structures in the DFT code, with a search for lower electronic states (173 atoms): 7,024 s on 32 vCPUs (AMD EPYC).", "r²SCAN+rVV10 force constants by finite differences in the DFT code, 8 runs (157 to 173 atoms): 693 to 6,548 s each on 16 vCPUs (AMD EPYC).", "r²SCAN+rVV10 force constants by finite differences in the DFT code, 2 runs (2 to 16 atoms): 29 to 499 s each on 8 vCPUs (AMD EPYC)."]}